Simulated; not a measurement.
{"formula": "ScHf2Ni2", "space_group": "P4/mbm", "property": "orbital make-up of the electronic states", "method": {"name": "r²SCAN, with Löwdin's projections of the states", "program": "our DFT code", "known_error": "In our tests on 61 crystals, our DFT code and VASP agreed within 0.05 eV on a centre and 1 point on a share nine times in ten, but another choice of orbitals often changes a share by 10 to 60% of itself, and typically moves a centre by 0.1 eV, or by 0.3 for an early metal's d and 0.7 for a metal's p."}, "notes": ["Our DFT code projects the states on free atoms' orbitals, made orthogonal by Löwdin's method, and our own script averages over energy, so counts and shares are approximate.", "A shell's centre is the mean energy of the middle 80% of its filled states, over all its element's atoms, and its marks are the means around their 10% and 90% points. Its count includes its share of the bonds, so a formally empty shell has one too.", "Energies are from the Fermi level, and states are counted down to −12 eV, or −17 for Sc 3d and Hf 5d. A shell may have gaps between its marks, so its centre is a mean and needn't be a level. Weight in a distant band can pull a mark far out, and the centre too.", "Densities of states are of both spins, and are converged to about 5%, except beside narrow peaks and in dips. Those at the Fermi level are averaged over about 0.1 eV, so beside a steep edge they take in its tail.", "The rest of the states lies in shells that aren't named, such as most elements' outer s, or in no orbital, as between the atoms. Most metals' empty p shells aren't projected on, so their neighbours' counts and shares take in part of that weight.", "The d shell of Sc is wide enough to take in part of the neighbours' states, so its weight in the filled states and at the Fermi level can be too high.", "These states are calculated without spin–orbit coupling, which would split Hf 5d."], "structure": {"cell": {"a": 7.313, "c": 3.224}, "sites": [["Sc", "2a", 0, 0, 0], ["Hf", "4h", 0.1647, 0.6647, 0.5], ["Ni", "4g", 0.3743, 0.8743, 0]], "relaxed_in": "r²SCAN", "starting_structure": "a calculated one from the Alexandria database"}, "values": {"filled_shells": {"Sc 3d": {"electrons_per_atom": 1.8, "centre_eV": -1.51, "lower_mark_eV": -3.7, "upper_mark_eV": -0.2}, "Hf 5d": {"electrons_per_atom": 3.2, "centre_eV": -2.11, "lower_mark_eV": -4.0, "upper_mark_eV": -0.3}, "Ni 3d": {"electrons_per_atom": 8.8, "centre_eV": -2.32, "lower_mark_eV": -3.3, "upper_mark_eV": -1.3}}, "states_at_the_fermi_level_per_eV_per_atom": 0.88, "mean_states_per_eV_per_atom_in_ranges_from_the_fermi_level": {"−1.5 to 0 eV": 0.88, "−0.3 to 0 eV": 0.98, "0 to 0.3 eV": 0.92, "0 to 1.5 eV": 1.03}, "shares_at_the_fermi_level_percent": {"Hf 5d": 42, "Sc 3d": 24, "Ni 3d": 17, "the rest": 17}, "states_at_the_fermi_level_per_eV_per_atom_of_its_element": {"Sc 3d": 1.05, "Hf 5d": 0.92, "Ni 3d": 0.38}}, "ground_state": {"method": "r²SCAN", "program": "our DFT code", "energy_above_hull_meV_per_atom": 71, "magnetic_order": "none"}, "notes_on_the_results": {"notes": ["Within 1.5 eV of the Fermi level the density of states, per eV and atom and averaged over about 0.1 eV, is highest (1.79) at +1.05 eV. It stays above half of that from +0.73 to +1.38 eV. Within 1.5 eV of the Fermi level it is lowest (0.44) at −1.05 eV."]}, "run_times": {"this_property": ["Our DFT code, r²SCAN single point with density of states (10 atoms, 275 k-points, 1,620-point k-mesh for the density of states): 44 s on 16 vCPUs (Intel Xeon)."]}}